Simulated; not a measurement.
{"formula": "MgZn4Se5", "space_group": "P3m1", "property": "piezoelectric response", "method": {"name": "r²SCAN, from the Berry phases and stresses of strained cells, the Born charges and the vibrations at Γ, at 0 K", "program": "dft", "known_error": "In our tests of r²SCAN on three crystals like wurtzite, d₃₃ was 2 to 20% from the measured one, and a soft crystal's coefficients, or those whose electrons' and atoms' parts largely cancel, can be much further off."}, "notes": ["The coefficients are the independent ones of one domain, in Voigt's notation, with x along a and y in the plane of a and b. e is for a held strain, and d for a free crystal.", "The remaining notes are on the crystal's structure and ground state.", "The gap in r²SCAN is typically 20 to 30% too narrow, by our tests."], "caution": "Some of these results are doubtful; see the notes after them.", "structure": {"cell": {"a": 4.038, "c": 33.209}, "sites": [["Mg", "1a", 0, 0, 0], ["Mg", "1a", 0, 0, 0.2048], ["Zn", "1a", 0, 0, 0.4056], ["Zn", "1a", 0, 0, 0.6024], ["Zn", "1a", 0, 0, 0.7991], ["Zn", "1b", "1/3", "2/3", 0.1023], ["Zn", "1b", "1/3", "2/3", 0.3072], ["Zn", "1b", "1/3", "2/3", 0.504], ["Zn", "1b", "1/3", "2/3", 0.7008], ["Zn", "1b", "1/3", "2/3", 0.8974], ["Se", "1a", 0, 0, 0.1271], ["Se", "1a", 0, 0, 0.3315], ["Se", "1a", 0, 0, 0.5283], ["Se", "1a", 0, 0, 0.7251], ["Se", "1a", 0, 0, 0.9222], ["Se", "1b", "1/3", "2/3", 0.0285], ["Se", "1b", "1/3", "2/3", 0.2334], ["Se", "1b", "1/3", "2/3", 0.4299], ["Se", "1b", "1/3", "2/3", 0.6267], ["Se", "1b", "1/3", "2/3", 0.8234]], "relaxed_in": "r²SCAN", "starting_structure": "a calculated one from the Alexandria database"}, "values": {"largest_longitudinal_e_C_per_m2": 0.13, "largest_longitudinal_d_pC_per_N": 2.5, "largest_shear_d_pC_per_N": 4.8, "size_of_hydrostatic_d_pC_per_N": 0.6, "largest_longitudinal_g_mV_m_per_N": 31.9, "largest_thickness_coupling_k2_percent": 0.2, "largest_shear_thickness_coupling_k2_percent": 0.5, "largest_clamped_film_e31f_C_per_m2": 0.14, "largest_harvesting_figure_GPa": 0.3, "e_C_per_m2": {"e15": 0.09, "e22": 0.05, "e31": 0.09, "e33": -0.08}, "d_pC_per_N": {"d15": 4.4, "d22": 1.0, "d31": 0.9, "d33": -1.3}, "elastic_constants_GPa": {"C11": 97.9, "C12": 46.6, "C13": 36.3, "C33": 117, "C44": 20.8, "C14": -0.3}}, "ground_state": {"method": "r²SCAN", "program": "dft", "energy_above_hull_meV_per_atom": 14, "magnetic_order": "none"}, "notes_on_the_results": {"notes": ["The longitudinal e is largest in size along (x, y, z) = (0.00, 0.90, 0.44), at +0.13 C/m². Of that, −0.28 comes from the electrons with the atoms held, and +0.41 from the atoms' shifts.", "A plate's most nearly longitudinal thickness vibration has a coupling k² of up to 0.2%, with the plate's normal along (x, y, z) = (0.00, 0.88, 0.47). Along it, the static permittivity with the cell held is 8.8, and the stiffness against stretching is 92 GPa. A shear thickness vibration's k² is up to 0.5%, with the normal along (x, y, z) = (0.00, −1.00, 0.04). Its motion is along (x, y, z) = (0.00, 0.03, 1.00), with an e of 0.09 C/m² in size and a stiffness at zero field of 20.9 GPa. The static permittivity along that normal is 8.8.", "In a film that its substrate holds in the plane, the transverse coefficient e₃₁,f, which is the charge on its faces for a stretch in the plane, is up to 0.14 C/m² in size, with the film's normal along (x, y, z) = (0.00, 0.92, 0.39). With that normal, e₃₁,f is −0.14 C/m² for a stretch along (x, y, z) = (0.00, −0.39, 0.92), against −0.07 for one across that. Of the −0.14, +0.62 comes from the electrons with the atoms held, and −0.76 from the atoms' shifts. The harvesting figure e₃₁,f²/ε is up to 0.3 GPa, with the normal along (x, y, z) = (0.00, 0.92, 0.39), where the film's relative permittivity is 8.8.", "In size, the largest longitudinal d is 2.5 pC/N, along (x, y, z) = (0.00, 0.89, 0.45). The largest voltage coefficient g of a plate with electrodes on its faces, which is d over the free crystal's permittivity, both along its normal, is 31.9 mV m/N, along (x, y, z) = (0.00, 0.89, 0.45). The largest shear coefficient of any cut is 4.8 pC/N in size, with the field along a, and the shear in a plane that contains the field. The hydrostatic coefficient, which is the polarisation that an equal pressure on all sides gives, is 0.6 pC/N in size. For a field along the polar axis, in whichever sense gives the larger result, the least of the three principal strain coefficients is −0.9 pC/N.", "The lowest vibration at Γ, at 20 cm⁻¹, is too near zero to tell whether the crystal would distort."]}, "run_times": {"this_property": ["r²SCAN DFPT Γ-point phonons, permittivity and Born charges with their ground state (20 atoms, 49 k-points, further k-points of its own for the field's response): 3.8 min on 16 vCPUs (AMD EPYC).", "r²SCAN single point with Berry-phase polarisation (20 atoms, 64 k-points): 85 s on 4 vCPUs (AMD EPYC).", "r²SCAN single point with Berry-phase polarisation, 4 runs (20 atoms, 64 k-points): 71 s to 1.9 min each on 16 vCPUs (AMD EPYC), summing to 5.6 min.", "Together these used 2.6 vCPU-hours."]}}